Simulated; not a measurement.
{"formula": "Sc7P3", "space_group": "P6_3mc", "property": "surface energy and work function", "of": {"face": "(0 0 0 1)", "terminations": ["half a plane of Sc, with Sc at 0.37 Å beneath it as cut", "half a plane of Sc, with 3 P at 1.18 Å beneath it as cut"]}, "method": {"name": "r²SCAN on a slab", "program": "dft", "known_error": "In our r²SCAN tests on four faces of Fe and Ni, work functions were 0.25 to 1.0 eV too low, and Fe's mean surface energy matched measurement; other magnets' are untested."}, "notes": ["Those differ slightly, which adds to the error of any difference between the runs, and can by itself fail a check.", "The slab was started in the crystal's magnetic order, and no other was tried at the face.", "The surface stress is rough: in our test on one face of a metal, it went from 0.8 to 1.9 N/m with the mesh and the thickness.", "The cut leaves half of one plane on each side, and a face that ends in a whole plane can have very different values.", "The slab's two sides differ, so its energy and stress are their means, and any pair of numbers is in the order of the terminations.", "The slab is bare and stoichiometric. A learned potential (PET-OMat) chose its cut and starting positions, from which r²SCAN relaxed it, with its middle held. A reconstruction may have been missed, and no other thickness was tried."], "caution": "Some of these results are doubtful; see the notes after them.", "values": {"mean_surface_energy_J_per_m2": 1.41, "work_function_eV": [3.36, 2.91], "mean_tensile_surface_stress_averaged_over_directions_N_per_m": 0.4, "outer_atoms_move_out_from_slab_middle_A": [{"Sc": -0.03}, {"Sc": -0.13}]}, "structure": {"cell": {"a": 8.97, "c": 5.675}, "sites": [["Sc", "2b", "1/3", "2/3", 0], ["Sc", "6c", 0.1237, 0.8763, 0.1715], ["Sc", "6c", 0.4651, 0.5349, 0.4356], ["P", "6c", 0.1915, 0.8085, 0.728]], "relaxed_in": "r²SCAN", "starting_structure": "a calculated one from the Materials Project", "slab": {"atoms": 80, "thickness_A": 11.3, "surface_cell": {"a": 8.97, "b": 15.54, "gamma": 90.0}}}, "ground_state": {"method": "r²SCAN", "program": "dft", "energy_above_hull_meV_per_atom": 9, "magnetic_order": "ferromagnetic", "kind_of_order_is_decided_in_this_method": false}, "notes_on_the_results": {"notes": ["The final run, on a finer mesh than the relaxation's, leaves forces of up to 0.19 eV/Å, so the moves are rough.", "The cut breaks 25.8 Sc–Sc (3.04 to 3.47 Å) and 17.2 Sc–P (2.69 to 3.03 Å) bonds per nm², besides 4.3 Sc–P (3.33 Å) contacts, for the two new faces together.", "Another cut of this face gives 1.33 J/m², as the mean of its two sides.", "The remaining notes are on the crystal's structure and ground state.", "The magnetic order is undecided, since a rougher run with opposed spins, which are slight within the atomic spheres, ended near or below parallel spins and wasn't followed up. DFT often gives a metal weak moments that the real one lacks, so this one's may not be real."]}, "run_times": {"this_property": ["The learned potential PET-OMat, first guess at the structure, which DFT may not use (20 atoms): 11 s on 4 vCPUs (AMD EPYC).", "The learned potential PET-OMat, screening and relaxations of candidate slabs, 4 runs: from 60 s (at most 152 atoms, 2 faces) to 2.4 min (at most 96 atoms, 9 faces) on 16 vCPUs (Intel Xeon), summing to 5.8 min.", "r²SCAN relaxation in a fixed cell, 4 runs (spin-polarised, cell with vacuum): from 2.2 min (40 atoms, 25 k-points, 6 steps) to 30 min (60 atoms, 25 k-points, 7 steps) on 16 vCPUs (AMD EPYC), summing to 54 min.", "r²SCAN single point, 6 runs (spin-polarised): from 63 s (20 atoms, 588 k-points) to 6.5 min (40 atoms, 70 k-points, cell with vacuum) on 16 vCPUs (AMD EPYC), summing to 24 min.", "r²SCAN single point (80 atoms, 28 k-points, spin-polarised, cell with vacuum): 8.6 min on 32 vCPUs (AMD EPYC).", "r²SCAN relaxation in a fixed cell (80 atoms, 15 k-points, spin-polarised, cell with vacuum, 6 steps): 3.2 h on 16 vCPUs (AMD EPYC).", "r²SCAN single point, 2 runs (60 atoms, 49 k-points, spin-polarised, cell with vacuum): 44 to 77 min each on 16 vCPUs (AMD EPYC).", "Together these used 110 vCPU-hours.", "These runs were for 5 cuts of its faces together."]}}